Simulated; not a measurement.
{"material": "amorphous AlGaO₃ on GaAs", "family": "amorphous insulators on silicon, germanium and other cubic channels", "design": {"channel": "GaAs", "host": "Al", "guest": "Ga", "share": 0.5, "nitrogen": 0}, "what": "one periodic stack of amorphous AlGaO₃ and GaAs(001), with two interfaces", "formula": "Al31Ga79As40O105", "method": "A stack is periodic, with two abrupt interfaces on GaAs(001), and has no native oxide, interlayer, hydrogen or fixed charge. Both of the channel's faces end in Ga. The insulator has just enough extra anions to take the electrons of the faces' cut bonds. The insulator was melted and quenched between the faces by the learned potential PET-MAD, with every mass set to 25 u, under restraints that keep the channel whole, its back bonds free of anions, the anions apart and the film unpolarised. Then r²SCAN relaxed it for up to about eight steps at one k-point, with the channel's inner planes held, and lined up the two sides by the potentials at their atoms. The insulator's edges are medians over 6 cells of the glass alone, which PET-MAD quenched and r²SCAN relaxed. They are from PBE0 with 1/ε∞ of exact exchange, in one snapshot of PET-MAD's zero-point and 300 K vibrations. The channel's edges are HSE06's at r²SCAN's lattice, with the valence edge raised as spin–orbit coupling raises r²SCAN's. The code is our DFT code, but for the channel's lattice and spin–orbit shift and the glass's ε∞, which are VASP's.", "check_against_measurements": {"summary": "This method failed its check, against internal photoemission from one group on 12 channels and photoemission from seven groups on silicon. Between channels, a change in the insulator's conduction edge over the channel's valence edge was 0.68 eV off (root mean square), where 0.5 was allowed and predicting no change gives 0.70. A change of insulator was 0.69 eV off for electrons, against 0.64, and 0.87 for holes, against 0.92. Without silica, both were about twice as far off as predicting no change. Against internal photoemission, the conduction edges of insulators other than silica lay 0.5 eV too low on silicon, on average, and 0.5 eV too high on germanium. Barriers for holes were 0.7 eV too high on average, and Al₂O₃'s and HfO₂'s on silicon 0.9 to 2.3 eV too high. Nine of the alloy channels weren't compared, SiGe among them. The channel's gap, which the barrier for electrons subtracts, is unchecked, as are the density, the permittivity and the bonds.", "properties": {}}, "caveats": ["The potential feels no long-range field, and it sets where the ions near the interface end up, and so the interface's dipole. Melting eight pairs again in r²SCAN moved their mean barriers by up to 0.7 eV, and the standard errors leave that out.", "A stack has a gap if r²SCAN gives it over 0.3 eV at its one k-point. The others are averaged in, and the mean is unsound if they are the majority.", "By our own rule, a cell is partly crystallised if its cations' strongest Bragg peak is over half a perfect crystal's. Glassy ones have 0.15 to 0.4 of it, and some lie between.", "The hybrid's gaps of these glasses can miss those of real films by about 2 eV either way. Silica's is 9.9 eV against a measured 8.9 (Afanas'ev and Stesmans, 2000)."], "against_photoemission": "This very pair wasn't compared. In the check's Al₂O₃ on GaAs, the insulator's conduction edge over the channel's valence edge is 0.12 eV below one group's measured value, and the barrier for holes is 1.19 eV above what follows from that group's gap of the insulator. In the check's AlLaO₃ on GaAs, the insulator's conduction edge over the channel's valence edge is 0.48 eV above one group's measured value, and the barrier for holes is 0.13 eV below what follows from that group's gap of the insulator. This design may miss by another amount.", "this_stack": {"electron_barrier_ev": 1.333, "hole_barrier_ev": 3.263, "r2scan_gap_at_one_k_point_ev": 1.9}, "mean_of_all_stacks": {"electron_barrier_ev": 0.803, "hole_barrier_ev": 3.793, "percent_with_a_gap": 90.0}, "partly_crystallised": false, "strongest_bragg_peak_of_the_cations": 0.184, "mean_atom_of_the_channel_faces": {"bonds_to_insulator_anions": 2.062, "bonds_to_insulator_cations": 0.312, "bonds_along_the_face": 0.0, "share_with_under_four_bonds": 0.0}, "largest_force_left_ev_angstrom": 0.089, "quench_ps": 14.1, "structure_from_learned_potential": {"lattice_angstrom": [[11.336, 0.0, 0.0], [0.0, 11.336, 0.0], [0.0, 0.0, 31.479]], "sites_fractional": [["Ga", 0.9907, 0.987, 0.461], ["Ga", 0.2728, 0.2986, 0.4579], ["Ga", 0.0323, 0.5377, 0.4537], ["Ga", 0.249, 0.7515, 0.4492], ["Ga", 0.5342, 0.0356, 0.4519], ["Ga", 0.7539, 0.2369, 0.4476], ["Ga", 0.4975, 0.4935, 0.4469], ["Ga", 0.7675, 0.7781, 0.4451], ["As", 0.1293, 0.3872, 0.4085], ["As", 0.3758, 0.1398, 0.4119], ["As", 0.13, 0.89, 0.4079], ["As", 0.3807, 0.6315, 0.4054], ["As", 0.6329, 0.3754, 0.4048], ["As", 0.8856, 0.1181, 0.4055], ["As", 0.6235, 0.8864, 0.4045], ["As", 0.8803, 0.629, 0.4072], ["Ga", 0.0015, 0.2517, 0.3617], ["Ga", 0.2556, 0.0097, 0.3626], ["Ga", 0.0067, 0.7571, 0.3618], ["Ga", 0.2533, 0.5041, 0.3602], ["Ga", 0.5015, 0.2528, 0.3614], ["Ga", 0.7554, 0.0057, 0.3595], ["Ga", 0.5028, 0.7559, 0.3598], ["Ga", 0.7541, 0.5031, 0.3608], ["As", 0.125, 0.125, 0.3151], ["As", 0.375, 0.375, 0.3151], ["As", 0.125, 0.625, 0.3151], ["As", 0.375, 0.875, 0.3151], ["As", 0.625, 0.125, 0.3151], ["As", 0.875, 0.375, 0.3151], ["As", 0.625, 0.625, 0.3151], ["As", 0.875, 0.875, 0.3151], ["Ga", 0.0, 0.0, 0.2701], ["Ga", 0.25, 0.25, 0.2701], ["Ga", 0.0, 0.5, 0.2701], ["Ga", 0.25, 0.75, 0.2701], ["Ga", 0.5, 0.0, 0.2701], ["Ga", 0.75, 0.25, 0.2701], ["Ga", 0.5, 0.5, 0.2701], ["Ga", 0.75, 0.75, 0.2701], ["As", 0.125, 0.375, 0.2251], ["As", 0.375, 0.125, 0.2251], ["As", 0.125, 0.875, 0.2251], ["As", 0.375, 0.625, 0.2251], ["As", 0.625, 0.375, 0.2251], ["As", 0.875, 0.125, 0.2251], ["As", 0.625, 0.875, 0.2251], ["As", 0.875, 0.625, 0.2251], ["Ga", 0.0, 0.25, 0.1801], ["Ga", 0.25, 0.0, 0.1801], ["Ga", 0.0, 0.75, 0.1801], ["Ga", 0.25, 0.5, 0.1801], ["Ga", 0.5, 0.25, 0.1801], ["Ga", 0.75, 0.0, 0.1801], ["Ga", 0.5, 0.75, 0.1801], ["Ga", 0.75, 0.5, 0.1801], ["As", 0.125, 0.125, 0.135], ["As", 0.375, 0.375, 0.135], ["As", 0.125, 0.625, 0.135], ["As", 0.375, 0.875, 0.135], ["As", 0.625, 0.125, 0.135], ["As", 0.875, 0.375, 0.135], ["As", 0.625, 0.625, 0.135], ["As", 0.875, 0.875, 0.135], ["Ga", 0.0026, 0.9953, 0.0886], ["Ga", 0.2489, 0.2582, 0.0916], ["Ga", 0.9994, 0.5013, 0.091], ["Ga", 0.2544, 0.7496, 0.0864], ["Ga", 0.4989, 0.9997, 0.0897], ["Ga", 0.7575, 0.2462, 0.09], ["Ga", 0.4969, 0.5004, 0.0897], ["Ga", 0.7494, 0.7561, 0.0888], ["As", 0.1257, 0.3821, 0.0468], ["As", 0.3809, 0.1408, 0.0489], ["As", 0.133, 0.8823, 0.0401], ["As", 0.3778, 0.6169, 0.0398], ["As", 0.635, 0.3796, 0.0477], ["As", 0.8788, 0.1191, 0.0429], ["As", 0.623, 0.8784, 0.0422], ["As", 0.8886, 0.6366, 0.045], ["Ga", 0.0272, 0.2335, 0.0044], ["Ga", 0.2475, 0.0403, 0.0014], ["Ga", 0.032, 0.7322, 0.9954], ["Ga", 0.2322, 0.5029, 0.9937], ["Ga", 0.5332, 0.2339, 0.0051], ["Ga", 0.7439, 0.0057, 0.9953], ["Ga", 0.5281, 0.7263, 0.9983], ["Ga", 0.7451, 0.5241, 0.007], ["O", 0.8276, 0.6631, 0.6289], ["O", 0.7897, 0.4793, 0.9521], ["O", 0.7136, 0.4991, 0.8663], ["O", 0.5567, 0.1281, 0.8863], ["O", 0.645, 0.1402, 0.4756], ["O", 0.6832, 0.0404, 0.7106], ["O", 0.9231, 0.1057, 0.7228], ["O", 0.2413, 0.4529, 0.614], ["O", 0.3916, 0.1378, 0.8209], ["O", 0.7824, 0.5243, 0.5517], ["O", 0.2678, 0.7792, 0.7948], ["Al", 0.6964, 0.5812, 0.9228], ["Al", 0.9085, 0.7295, 0.7537], ["O", 0.6081, 0.6344, 0.5896], ["O", 0.1874, 0.2665, 0.5092], ["Al", 0.9466, 0.5922, 0.6545], ["Ga", 0.9581, 0.2131, 0.767], ["Al", 0.2086, 0.3134, 0.6322], ["Al", 0.8169, 0.0029, 0.7388], ["Al", 0.2042, 0.038, 0.6138], ["Ga", 0.3884, 0.7924, 0.7526], ["O", 0.562, 0.6021, 0.8206], ["Al", 0.9045, 0.3038, 0.6193], ["O", 0.0604, 0.6873, 0.7629], ["O", 0.1634, 0.6756, 0.5581], ["Ga", 0.8109, 0.8425, 0.5312], ["O", 0.4974, 0.6695, 0.7374], ["Al", 0.0053, 0.2932, 0.8462], ["O", 0.8565, 0.8927, 0.4732], ["Al", 0.1442, 0.7023, 0.9155], ["Al", 0.0473, 0.3843, 0.6966], ["O", 0.0924, 0.2657, 0.7289], ["O", 0.9118, 0.3959, 0.8713], ["Ga", 0.7197, 0.6576, 0.8386], ["O", 0.0064, 0.532, 0.6021], ["O", 0.0009, 0.3074, 0.9531], ["Ga", 0.545, 0.4694, 0.8574], ["O", 0.8354, 0.7372, 0.8044], ["Al", 0.4543, 0.2798, 0.7905], ["O", 0.2599, 0.5891, 0.9029], ["O", 0.8424, 0.9951, 0.5542], ["Ga", 0.4109, 0.6538, 0.906], ["O", 0.1335, 0.0787, 0.6674], ["O", 0.8624, 0.1628, 0.634], ["O", 0.2746, 0.3879, 0.9565], ["O", 0.3874, 0.5464, 0.553], ["O", 0.6292, 0.3228, 0.5292], ["O", 0.2705, 0.0299, 0.5514], ["O", 0.5585, 0.2698, 0.669], ["O", 0.671, 0.5364, 0.6722], ["Ga", 0.9657, 0.0576, 0.6576], ["Ga", 0.6422, 0.1996, 0.715], ["O", 0.3019, 0.7904, 0.5046], ["O", 0.6523, 0.6354, 0.9773], ["Ga", 0.4409, 0.3719, 0.6928], ["O", 0.8034, 0.9284, 0.9512], ["O", 0.7244, 0.5372, 0.7565], ["O", 0.2935, 0.9249, 0.6294], ["Al", 0.0351, 0.0299, 0.8513], ["Ga", 0.1511, 0.647, 0.7139], ["O", 0.9007, 0.6685, 0.7023], ["O", 0.9246, 0.3077, 0.5627], ["O", 0.1489, 0.4822, 0.724], ["O", 0.0286, 0.1568, 0.8838], ["O", 0.2364, 0.1955, 0.5993], ["Al", 0.6259, 0.1977, 0.9259], ["O", 0.7917, 0.0024, 0.7922], ["O", 0.2354, 0.8301, 0.9143], ["O", 0.4607, 0.9109, 0.7917], ["O", 0.2101, 0.5245, 0.8103], ["O", 0.4907, 0.7532, 0.6496], ["O", 0.3949, 0.4034, 0.8741], ["Al", 0.084, 0.7569, 0.5196], ["O", 0.6633, 0.8296, 0.8451], ["Ga", 0.243, 0.4645, 0.8647], ["Al", 0.4119, 0.1073, 0.8757], ["O", 0.2799, 0.0737, 0.7501], ["O", 0.3689, 0.9958, 0.9691], ["Ga", 0.3307, 0.7899, 0.653], ["Al", 0.1585, 0.5902, 0.6084], ["O", 0.8534, 0.9296, 0.6478], ["O", 0.4424, 0.5215, 0.6696], ["O", 0.7446, 0.2721, 0.904], ["O", 0.5818, 0.3369, 0.8241], ["O", 0.9107, 0.4532, 0.6843], ["O", 0.4978, 0.0083, 0.5092], ["Al", 0.568, 0.8028, 0.601], ["Ga", 0.6513, 0.623, 0.5324], ["O", 0.0037, 0.1229, 0.5004], ["O", 0.6732, 0.7771, 0.6909], ["O", 0.2784, 0.7458, 0.7077], ["O", 0.8735, 0.8633, 0.7276], ["Al", 0.7999, 0.887, 0.8252], ["O", 0.5404, 0.5597, 0.909], ["O", 0.1422, 0.1435, 0.9746], ["O", 0.014, 0.4701, 0.5075], ["Al", 0.2539, 0.8394, 0.8534], ["O", 0.5139, 0.295, 0.9495], ["Ga", 0.5732, 0.1611, 0.5316], ["Ga", 0.0001, 0.0234, 0.5476], ["Al", 0.6151, 0.2896, 0.6153], ["O", 0.0637, 0.1264, 0.8043], ["O", 0.7087, 0.7381, 0.4987], ["O", 0.7779, 0.697, 0.897], ["Al", 0.3674, 0.891, 0.9318], ["O", 0.0033, 0.7622, 0.937], ["Al", 0.3791, 0.3244, 0.924], ["Ga", 0.474, 0.4061, 0.5329], ["Ga", 0.9438, 0.5647, 0.5502], ["O", 0.3979, 0.7464, 0.8588], ["O", 0.1148, 0.6734, 0.4718], ["O", 0.9165, 0.9201, 0.8632], ["O", 0.055, 0.0185, 0.6004], ["Al", 0.1585, 0.6732, 0.8066], ["O", 0.1429, 0.3432, 0.8749], ["O", 0.4516, 0.7662, 0.9474], ["O", 0.4073, 0.9517, 0.8809], ["Ga", 0.2303, 0.1286, 0.8039], ["Ga", 0.208, 0.1619, 0.7085], ["Al", 0.1712, 0.4009, 0.7744], ["Ga", 0.5662, 0.5417, 0.7663], ["O", 0.6994, 0.8448, 0.5741], ["Ga", 0.4008, 0.5144, 0.6123], ["Ga", 0.7816, 0.3609, 0.5366], ["O", 0.5127, 0.1715, 0.7524], ["Al", 0.2809, 0.1846, 0.5455], ["O", 0.2958, 0.2867, 0.6801], ["O", 0.6488, 0.1339, 0.9774], ["O", 0.754, 0.3078, 0.7238], ["O", 0.0553, 0.3227, 0.6447], ["O", 0.4425, 0.8025, 0.5652], ["O", 0.861, 0.2373, 0.8164], ["O", 0.3094, 0.1913, 0.9068], ["Ga", 0.8688, 0.8299, 0.9139], ["Ga", 0.5881, 0.9191, 0.686], ["O", 0.0351, 0.3588, 0.7953], ["Ga", 0.3776, 0.9225, 0.5326], ["O", 0.1264, 0.7285, 0.857], ["Ga", 0.872, 0.3612, 0.9251], ["Ga", 0.0102, 0.2895, 0.5104], ["O", 0.1437, 0.6284, 0.9709], ["O", 0.5053, 0.3899, 0.5956], ["Ga", 0.14, 0.2284, 0.9208], ["Al", 0.4349, 0.0352, 0.7583], ["O", 0.2858, 0.2987, 0.7861], ["Al", 0.7211, 0.5492, 0.617], ["O", 0.7538, 0.3804, 0.6154], ["O", 0.9369, 0.7222, 0.5354], ["O", 0.6438, 0.1522, 0.5863], ["O", 0.3898, 0.3997, 0.4762], ["Ga", 0.7422, 0.9983, 0.6037], ["Al", 0.3268, 0.6913, 0.5548], ["Al", 0.5614, 0.6518, 0.685], ["O", 0.4772, 0.4052, 0.7504], ["O", 0.0677, 0.9089, 0.5112], ["O", 0.1853, 0.9817, 0.8439], ["O", 0.0973, 0.64, 0.6592], ["Al", 0.823, 0.7907, 0.6756], ["O", 0.4223, 0.2364, 0.5348], ["O", 0.4473, 0.9284, 0.7151], ["Ga", 0.7585, 0.3353, 0.8461], ["O", 0.5627, 0.5297, 0.4991], ["Ga", 0.5078, 0.861, 0.8439], ["Al", 0.7641, 0.4579, 0.7111], ["O", 0.5953, 0.9482, 0.6293], ["O", 0.3027, 0.6652, 0.6148], ["O", 0.8516, 0.3187, 0.4846]]}, "structure_after_r2scan": {"lattice_angstrom": [[11.336, 0.0, 0.0], [0.0, 11.336, 0.0], [0.0, 0.0, 31.479]], "sites_fractional": [["Ga", 0.979, 0.9735, 0.4605], ["Ga", 0.2624, 0.283, 0.4571], ["Ga", 0.0221, 0.523, 0.4526], ["Ga", 0.2364, 0.7387, 0.4486], ["Ga", 0.5231, 0.0192, 0.4503], ["Ga", 0.7409, 0.2241, 0.4472], ["Ga", 0.4877, 0.4804, 0.4462], ["Ga", 0.7579, 0.7647, 0.4429], ["As", 0.1244, 0.3786, 0.4076], ["As", 0.3693, 0.13, 0.4111], ["As", 0.124, 0.8829, 0.4079], ["As", 0.3748, 0.6243, 0.4059], ["As", 0.6274, 0.3684, 0.4045], ["As", 0.8789, 0.111, 0.4055], ["As", 0.6179, 0.8776, 0.4029], ["As", 0.8755, 0.6203, 0.4059], ["Ga", 0.9966, 0.2466, 0.3619], ["Ga", 0.2509, 0.0037, 0.3622], ["Ga", 0.0022, 0.7519, 0.3617], ["Ga", 0.2491, 0.4993, 0.3601], ["Ga", 0.4962, 0.247, 0.3613], ["Ga", 0.7503, 0.0003, 0.3591], ["Ga", 0.4965, 0.749, 0.3594], ["Ga", 0.7491, 0.4975, 0.3603], ["As", 0.125, 0.125, 0.3151], ["As", 0.375, 0.375, 0.3151], ["As", 0.125, 0.625, 0.3151], ["As", 0.375, 0.875, 0.3151], ["As", 0.625, 0.125, 0.3151], ["As", 0.875, 0.375, 0.3151], ["As", 0.625, 0.625, 0.3151], ["As", 0.875, 0.875, 0.3151], ["Ga", 0.0, 0.0, 0.2701], ["Ga", 0.25, 0.25, 0.2701], ["Ga", 0.0, 0.5, 0.2701], ["Ga", 0.25, 0.75, 0.2701], ["Ga", 0.5, 0.0, 0.2701], ["Ga", 0.75, 0.25, 0.2701], ["Ga", 0.5, 0.5, 0.2701], ["Ga", 0.75, 0.75, 0.2701], ["As", 0.125, 0.375, 0.2251], ["As", 0.375, 0.125, 0.2251], ["As", 0.125, 0.875, 0.2251], ["As", 0.375, 0.625, 0.2251], ["As", 0.625, 0.375, 0.2251], ["As", 0.875, 0.125, 0.2251], ["As", 0.625, 0.875, 0.2251], ["As", 0.875, 0.625, 0.2251], ["Ga", 0.0, 0.25, 0.1801], ["Ga", 0.25, 0.0, 0.1801], ["Ga", 0.0, 0.75, 0.1801], ["Ga", 0.25, 0.5, 0.1801], ["Ga", 0.5, 0.25, 0.1801], ["Ga", 0.75, 0.0, 0.1801], ["Ga", 0.5, 0.75, 0.1801], ["Ga", 0.75, 0.5, 0.1801], ["As", 0.125, 0.125, 0.135], ["As", 0.375, 0.375, 0.135], ["As", 0.125, 0.625, 0.135], ["As", 0.375, 0.875, 0.135], ["As", 0.625, 0.125, 0.135], ["As", 0.875, 0.375, 0.135], ["As", 0.625, 0.625, 0.135], ["As", 0.875, 0.875, 0.135], ["Ga", 0.0015, 0.9945, 0.0884], ["Ga", 0.2486, 0.2571, 0.0914], ["Ga", 0.999, 0.5002, 0.0908], ["Ga", 0.2534, 0.7482, 0.0867], ["Ga", 0.499, 0.9979, 0.0894], ["Ga", 0.7575, 0.2444, 0.0899], ["Ga", 0.4976, 0.4988, 0.0898], ["Ga", 0.7486, 0.7549, 0.0886], ["As", 0.1205, 0.3757, 0.0461], ["As", 0.3765, 0.1351, 0.0483], ["As", 0.1285, 0.8764, 0.0401], ["As", 0.3729, 0.6115, 0.0404], ["As", 0.6313, 0.3737, 0.0473], ["As", 0.8732, 0.1131, 0.0421], ["As", 0.6186, 0.8718, 0.0412], ["As", 0.884, 0.6319, 0.0443], ["Ga", 0.0212, 0.2259, 0.0036], ["Ga", 0.242, 0.032, 0.0013], ["Ga", 0.0272, 0.7251, 0.9953], ["Ga", 0.2283, 0.4956, 0.9941], ["Ga", 0.5286, 0.227, 0.005], ["Ga", 0.7386, 0.9969, 0.9941], ["Ga", 0.5207, 0.718, 0.9978], ["Ga", 0.7402, 0.5179, 0.0065], ["O", 0.8117, 0.6405, 0.6276], ["O", 0.781, 0.469, 0.9515], ["O", 0.7015, 0.4825, 0.865], ["O", 0.5446, 0.126, 0.885], ["O", 0.6321, 0.124, 0.4739], ["O", 0.6642, 0.0144, 0.7091], ["O", 0.9044, 0.0818, 0.721], ["O", 0.2248, 0.4304, 0.6123], ["O", 0.3765, 0.1206, 0.8209], ["O", 0.7677, 0.5055, 0.5515], ["O", 0.2525, 0.7536, 0.7935], ["Al", 0.6853, 0.5688, 0.9226], ["Al", 0.8907, 0.705, 0.7522], ["O", 0.5919, 0.6131, 0.5881], ["O", 0.1737, 0.2486, 0.5077], ["Al", 0.9309, 0.5685, 0.6528], ["Ga", 0.9459, 0.1836, 0.767], ["Al", 0.1924, 0.2915, 0.6311], ["Al", 0.7987, 0.9791, 0.7371], ["Al", 0.1883, 0.0167, 0.6124], ["Ga", 0.3727, 0.7661, 0.7514], ["O", 0.5489, 0.5828, 0.8187], ["Al", 0.8901, 0.2814, 0.6182], ["O", 0.0431, 0.6644, 0.7621], ["O", 0.1464, 0.6551, 0.5571], ["Ga", 0.796, 0.8233, 0.529], ["O", 0.4816, 0.6437, 0.7357], ["Al", 0.9937, 0.2788, 0.8467], ["O", 0.8444, 0.8787, 0.4717], ["Al", 0.1335, 0.6877, 0.9153], ["Al", 0.0293, 0.3601, 0.6959], ["O", 0.073, 0.2404, 0.7274], ["O", 0.9001, 0.3825, 0.8701], ["Ga", 0.7044, 0.6412, 0.8381], ["O", 0.9904, 0.5111, 0.6004], ["O", 0.9906, 0.2916, 0.9512], ["Ga", 0.5336, 0.4523, 0.8564], ["O", 0.82, 0.7165, 0.8031], ["Al", 0.4403, 0.2571, 0.7889], ["O", 0.2493, 0.5753, 0.9022], ["O", 0.8257, 0.9744, 0.5533], ["Ga", 0.4003, 0.6395, 0.9057], ["O", 0.1177, 0.0562, 0.6663], ["O", 0.8471, 0.1411, 0.6329], ["O", 0.2717, 0.3811, 0.9573], ["O", 0.37, 0.5255, 0.5512], ["O", 0.6154, 0.3011, 0.5289], ["O", 0.2564, 0.0096, 0.5504], ["O", 0.5397, 0.2448, 0.6664], ["O", 0.654, 0.5113, 0.6694], ["Ga", 0.9497, 0.0347, 0.6561], ["Ga", 0.6236, 0.1743, 0.7123], ["O", 0.2866, 0.772, 0.5045], ["O", 0.6442, 0.6259, 0.9766], ["Ga", 0.4246, 0.3485, 0.6912], ["O", 0.7932, 0.9201, 0.9485], ["O", 0.7107, 0.5145, 0.7535], ["O", 0.276, 0.9026, 0.6285], ["Al", 0.0253, 0.0081, 0.8489], ["Ga", 0.1334, 0.6233, 0.7129], ["O", 0.8872, 0.6452, 0.7006], ["O", 0.9126, 0.2884, 0.5622], ["O", 0.13, 0.4584, 0.7237], ["O", 0.024, 0.1389, 0.8799], ["O", 0.2192, 0.1744, 0.5977], ["Al", 0.6159, 0.1871, 0.9257], ["O", 0.7765, 0.9829, 0.7906], ["O", 0.2256, 0.8148, 0.9121], ["O", 0.4431, 0.8896, 0.7899], ["O", 0.1958, 0.5032, 0.8096], ["O", 0.4738, 0.7297, 0.6483], ["O", 0.3838, 0.3886, 0.8737], ["Al", 0.0691, 0.7392, 0.5186], ["O", 0.6491, 0.8118, 0.843], ["Ga", 0.2319, 0.4492, 0.8649], ["Al", 0.4016, 0.0947, 0.8756], ["O", 0.2663, 0.0499, 0.7481], ["O", 0.3577, 0.9815, 0.968], ["Ga", 0.3141, 0.7675, 0.6519], ["Al", 0.1424, 0.5678, 0.6069], ["O", 0.8367, 0.9058, 0.6462], ["O", 0.4256, 0.4979, 0.6678], ["O", 0.736, 0.2587, 0.9036], ["O", 0.569, 0.3206, 0.8219], ["O", 0.8932, 0.4288, 0.6823], ["O", 0.4842, 0.9884, 0.5073], ["Al", 0.5522, 0.7782, 0.5994], ["Ga", 0.6394, 0.6066, 0.5309], ["O", 0.9882, 0.106, 0.5008], ["O", 0.6569, 0.7499, 0.6887], ["O", 0.262, 0.7207, 0.7066], ["O", 0.853, 0.8384, 0.7264], ["Al", 0.7872, 0.8675, 0.8236], ["O", 0.5308, 0.5468, 0.9077], ["O", 0.1342, 0.133, 0.9743], ["O", 0.0013, 0.4533, 0.506], ["Al", 0.2395, 0.8147, 0.8515], ["O", 0.5064, 0.2859, 0.9494], ["Ga", 0.5581, 0.1406, 0.5298], ["Ga", 0.9833, 0.0039, 0.547], ["Al", 0.5981, 0.2664, 0.613], ["O", 0.0509, 0.0888, 0.7994], ["O", 0.6963, 0.7188, 0.4955], ["O", 0.7658, 0.6837, 0.896], ["Al", 0.3568, 0.8769, 0.9306], ["O", 0.9933, 0.7492, 0.9366], ["Al", 0.3701, 0.3118, 0.9244], ["Ga", 0.4607, 0.3866, 0.5312], ["Ga", 0.929, 0.5461, 0.5485], ["O", 0.3857, 0.7321, 0.858], ["O", 0.1023, 0.6597, 0.4701], ["O", 0.9056, 0.9013, 0.8611], ["O", 0.0386, 0.9962, 0.5996], ["Al", 0.141, 0.6504, 0.8057], ["O", 0.1301, 0.3308, 0.876], ["O", 0.44, 0.752, 0.9469], ["O", 0.4069, 0.9398, 0.8817], ["Ga", 0.2181, 0.1014, 0.8024], ["Ga", 0.1911, 0.1399, 0.7075], ["Al", 0.1598, 0.3792, 0.7738], ["Ga", 0.5536, 0.5175, 0.7651], ["O", 0.6826, 0.8208, 0.5716], ["Ga", 0.3838, 0.4919, 0.6104], ["Ga", 0.7671, 0.3407, 0.5375], ["O", 0.4961, 0.1468, 0.7506], ["Al", 0.2655, 0.1643, 0.544], ["O", 0.2791, 0.2642, 0.679], ["O", 0.6412, 0.1245, 0.9771], ["O", 0.7332, 0.284, 0.7211], ["O", 0.0397, 0.3007, 0.6437], ["O", 0.4263, 0.7816, 0.5645], ["O", 0.8506, 0.2186, 0.8163], ["O", 0.2994, 0.1783, 0.9073], ["Ga", 0.8587, 0.8156, 0.9131], ["Ga", 0.572, 0.8909, 0.684], ["O", 0.0281, 0.3305, 0.7954], ["Ga", 0.3644, 0.9028, 0.5318], ["O", 0.1125, 0.7075, 0.8562], ["Ga", 0.8616, 0.3502, 0.9245], ["Ga", 0.996, 0.2727, 0.5095], ["O", 0.1391, 0.6215, 0.9713], ["O", 0.4889, 0.3683, 0.5938], ["Ga", 0.1296, 0.2106, 0.9195], ["Al", 0.4199, 0.0096, 0.7546], ["O", 0.2738, 0.2764, 0.783], ["Al", 0.7056, 0.5268, 0.6144], ["O", 0.7379, 0.3565, 0.6128], ["O", 0.9215, 0.7032, 0.5337], ["O", 0.6259, 0.1278, 0.585], ["O", 0.3807, 0.3831, 0.4743], ["Ga", 0.7246, 0.9744, 0.602], ["Al", 0.3104, 0.6709, 0.5539], ["Al", 0.5432, 0.6251, 0.6829], ["O", 0.4645, 0.3812, 0.7484], ["O", 0.0527, 0.891, 0.5108], ["O", 0.1771, 0.9598, 0.8426], ["O", 0.0818, 0.6149, 0.6581], ["Al", 0.8068, 0.7658, 0.6737], ["O", 0.4068, 0.2158, 0.5326], ["O", 0.431, 0.9009, 0.7128], ["Ga", 0.7466, 0.3173, 0.8454], ["O", 0.552, 0.5098, 0.4989], ["Ga", 0.4942, 0.8472, 0.8427], ["Al", 0.7457, 0.4328, 0.7082], ["O", 0.5796, 0.9229, 0.6276], ["O", 0.2863, 0.643, 0.6136], ["O", 0.8374, 0.3022, 0.4852]]}, "definitions": "The barrier for holes is the channel's valence edge less the insulator's, and that for electrons is the insulator's conduction edge less the channel's. By our own rule, the glass's valence edge passes over one filled level for every 20 anions, which in oxides usually puts it 0.2 to 0.7 eV under the highest, and with nitrogen can put it further. Its conduction edge passes over up to as many empty levels that are spread over fewer than ten atoms.", "run_times": ["r²SCAN and HSE06 on the channel's crystal in our DFT code (8 atoms): 46 s on 16 vCPUs (Intel Xeon).", "melt, quench and vibrations of the glass with PET-MAD, 6 runs (125 atoms): 2,563 to 3,198 s each on 4 vCPUs (AMD EPYC).", "r²SCAN relaxation of the glass in our DFT code, 6 runs (125 atoms): 83 to 258 s each on 16 vCPUs (AMD EPYC).", "levels of the glass in our DFT code, once with HSE06 and twice with dielectric-dependent PBE0, 6 runs (125 atoms): 264 to 330 s each on 16 vCPUs (AMD EPYC).", "melt and quench of the insulator on the channel with PET-MAD, 10 runs (255 atoms): 643 to 1,716 s each on 16 vCPUs (AMD EPYC, Intel Xeon).", "r²SCAN relaxation of the stack in our DFT code, 10 runs (255 atoms): 198 to 668 s each on 16 vCPUs (AMD EPYC, Intel Xeon)."]}